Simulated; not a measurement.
{"formula": "Cu2ScInO4", "space_group": "P-3m1", "property": "point defect", "of": {"defect": "Mg on Sc's site"}, "method": {"name": "r²SCAN supercell at one k-point, searched from several starting structures in PBEsol, relaxed in VASP, given its energies by single points in our DFT code, corrected for its size, and set against HSE06's band edges", "program": "VASP 6.6.1 for the supercells' structures, with our DFT code for their energies, our DFT code for the band edges and the permittivity, and pydefect 0.10.1 for the correction", "known_error": "Twenty-four acceptors' levels were 0.26 eV from measured ones on average, and mostly too deep, and localised holes were up to 0.8 eV too deep; formation energies were 0.5 eV off for Schottky and Frenkel pairs, nearly all in halides, and a like calculation of neutral oxygen vacancies was 0.8 eV off. All those tests but the oxygen vacancies' had VASP's energies for the supercells, and not our DFT code's. The cells weren't relaxed again in our DFT code, which would usually change the energies only slightly."}, "notes": ["Charges from +1 to −1 were calculated, in a supercell of 72 atoms whose images lie 9.8 Å apart. There, at one mean-value k-point, away from Γ, VASP relaxed eight defect structures with PBEsol, and then, with r²SCAN, the best at each charge that the defect held. A relaxation stops, often at its first step in the second functional, once it is predicted to gain under 4 meV more in the first or 8 meV in the second, and that gain is counted. One that runs out of steps may have up to 50 meV left. The size correction (after Kumagai and Oba) uses a static permittivity of 7.3 to 12.2 by axis.", "Only the nearest neighbours are listed, so longer bonds may be left out.", "The remaining notes are on the crystal's structure and ground state.", "r²SCAN binds monovalent Cu in oxides too weakly against divalent Cu and the metal, by about 0.1 eV for each Cu atom in our test against measurement. So it makes Cu₂O unstable against CuO and Cu, though the real one is stable.", "r²SCAN puts Cu's and Ag's filled d levels too high, so such a compound's gap is typically 0.8 to 1.5 eV too narrow, and can close."], "caution": "Some of these results are doubtful; see the notes after them.", "values": {"host_band_gap_eV": 2.11, "stable_charges": [0, -1], "further_charges_may_be_stable": true, "transition_levels": [{"charges": "0/-1", "above_valence_band_eV": 0.35, "below_conduction_band_eV": 1.76}], "formation_energy_with_fermi_level_at_valence_band_top_eV": {"0": 1.02, "-1": 1.36}, "formation_energy_with_fermi_level_in_mid_gap_eV": 0.31, "growth_for_these_energies": {"favours_the_defect": "most", "chemical_potentials_from_elements_at_0_K_eV": {"Mg": -4.4, "Sc": -7.33}, "in_equilibrium_with": ["the phases into which the crystal would decompose, in its place", "elemental Cu", "solid CuO from the Materials Project", "solid Sc₂O₃ from the Materials Project", "solid MgO from the Materials Project"]}, "unpaired_electrons": {"0": 1, "-1": 0}}, "structure": {"cell": {"a": 3.26, "c": 11.46}, "sites": [["Cu", "2d", "1/3", "2/3", 0.2455], ["Sc", "1a", 0, 0, 0], ["In", "1b", 0, 0, 0.5], ["O", "2d", "1/3", "2/3", 0.0871], ["O", "2d", "1/3", "2/3", 0.4056]], "relaxed_in": "r²SCAN", "starting_structure": "a calculated one from the Open Quantum Materials Database"}, "ground_state": {"method": "r²SCAN", "program": "our DFT code", "energy_above_hull_meV_per_atom": 19, "magnetic_order": "none"}, "notes_on_the_results": {"notes": ["Aligned by the mean electrostatic potential, HSE06's valence-band top lies 0.74 eV below r²SCAN's, and its conduction-band bottom 0.28 eV above r²SCAN's, whose gap is 1.09 eV with the supercell's settings. Unless it is said below, a deep level stays put while those edges move, so its depth changes by that edge's shift.", "The formation energies and levels are from single points in our DFT code with r²SCAN, at the same k-point, on the structures that VASP relaxed: the perfect cell's and the defect's at a charge of −1, and also as the trapped hole distorts it. The elements' energies are our DFT code's too, as the chemical potentials are. The structures, the spins, the orbitals that decide which states count and the relaxation that follows a capture are VASP's. So are r²SCAN's own gap and band edges above.", "At the level (0/−1) the hole is localised on and around one Cu (one with 2 O neighbours), though it is at the point of spreading. Its energy is taken from the orbital that it empties, in the distorted cell with that orbital filled, since r²SCAN would spread it out, and moves with the valence-band top from r²SCAN to HSE06. In our tests holes that spread this far over their neighbours came out 0.2 to 0.3 eV too deep in a cell of the usual size. So this acceptor may really be shallow. It isn't known whether the defect can turn positive, since no starting structure put a second hole into the first one's distortion.", "At a charge of −1, it has 6 O at 2.14 Å, where Sc had 6 O at 2.13 Å. At a charge of 0 the defect has the localised hole. 25% of its orbital is on one Cu, with 57% in all on seven more Cu, up to 5.6 Å away. The first Cu's 2 bonds to O, of 1.81 to 1.84 Å, change by between −0.07 and +0.01 Å. Farther out, one Mg at 3.39 Å moves most, by 0.13 Å outwards.", "These energies put the crystal 19 meV per atom above its competing phases of other formulas, which is within the functional's error, so it is taken as level with them, which narrows the chemical potentials' range or fixes them.", "The following capture's numbers are only for information, and aren't settled, since the carrier is loosely trapped, and in GaN such a one's emission came out 0.8 eV too low. At a charge of 0 the defect can capture an electron from the conduction-band bottom, which frees 1.76 eV. The atoms then move, by 1.2 amu^½ Å in mass-weighted distance, and give 0.45 eV to phonons, so the emission peaks at 1.32 eV. Of that relaxation, 0.18 eV is the correction for the cell's size, mostly for the ions' polarisation beyond it. The motion and its forces are only those within the cell. By the forces that set off that motion, the phonons' mean energy is 63 meV, and so the Huang–Rhys factor is 7.1. That makes the band 0.40 eV wide at half its height in the cold, and 0.43 eV at 300 K. The two states' parabolas cross 0.97 eV up, which is the classical barrier to capture without light. Any error in HSE06's gap passes into these energies.", "O₂ is taken as no richer than at 1000 K and 1 bar, and all else is at 0 K. With the Fermi level less than 0.74 eV below the conduction-band bottom its energy is below zero, so it would form until it had pushed the Fermi level back."]}, "run_times": {"this_property": ["Our DFT code, r²SCAN single point (8 atoms, 98 k-points): 5 s on 4 vCPUs (Intel Xeon).", "Our DFT code, HSE06 single point with band energies (8 atoms, 192 k-points, bands at 4 k-points): 53 s on 16 vCPUs (Intel Xeon).", "Our DFT code, r²SCAN single point with band energies (8 atoms, 225 k-points, bands at 4 k-points): 4 s on 4 vCPUs (Intel Xeon).", "Our DFT code, r²SCAN DFPT Γ-point phonons, permittivity and Born charges with their ground state (8 atoms, 192 k-points, further k-points of its own for the field's response): 23 s on 16 vCPUs (AMD EPYC).", "pydefect, finite-size charge corrections, 11 runs: 2 to 4 s each on 4 vCPUs, summing to 25 s.", "Our DFT code, r²SCAN single point, 3 runs (72 atoms, 1 k-point): from 12 s to 51 s (charged cell) on 4 vCPUs (Intel Xeon), summing to 90 s.", "Our DFT code, r²SCAN single point with band energies (8 atoms, 225 k-points, bands at 19 k-points): 7 s on 4 vCPUs (Intel Xeon).", "Its runs, timed or not, include those on the perfect crystal, and any on an element, but not those behind its hull of competing phases."]}}